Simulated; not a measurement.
{"formula": "TeSe2", "space_group": "R-3m", "property": "point defect", "of": {"defect": "N on Se's site"}, "method": {"name": "r²SCAN+rVV10 supercell at one k-point, searched from several starting structures in PBEsol, corrected for its size, and set against HSE06's band edges", "program": "VASP 6.6.1, with our DFT code for the band edges and the permittivity, and pydefect 0.10.1 for the correction", "known_error": "Twenty-four acceptors' levels were 0.26 eV from measured ones on average, and mostly too deep; formation energies were 0.5 eV off for Schottky and Frenkel pairs, nearly all in halides, and a like calculation of neutral oxygen vacancies was 0.8 eV off."}, "notes": ["N₂ is taken as no richer than at 1000 K and 1 bar, and all else is at 0 K.", "Only the nearest neighbours are listed, so longer bonds may be left out.", "The remaining notes are on the crystal's structure and ground state.", "The ground state's two gaps alone don't show whether spin–orbit coupling has inverted the bands.", "With spin–orbit coupling a gap in r²SCAN+rVV10 is usually too narrow, unless the bands are inverted, so it needn't be nearer the real one than the gap without."], "caution": "Some of these results are doubtful; see the notes after them.", "structure": {"cell": {"a": 3.937, "c": 18.792}, "sites": [["Te", "3a", 0, 0, 0], ["Se", "6c", 0, 0, 0.2448]], "relaxed_in": "r²SCAN+rVV10", "starting_structure": "a calculated one from the Alexandria database"}, "values": {"host_band_gap_eV": 0.41, "stable_charges": [3, -1], "transition_levels": [{"charges": "+3/-1", "above_valence_band_eV": 0.12, "below_conduction_band_eV": 0.29}], "formation_energy_with_fermi_level_at_valence_band_top_eV": {"+3": 3.1, "+1": 3.75, "-1": 3.59}, "formation_energy_with_fermi_level_in_mid_gap_eV": 3.38, "growth_for_these_energies": {"favours_the_defect": "most", "chemical_potentials_from_elements_at_0_K_eV": {"N": -1.03, "Se": 0.0}, "in_equilibrium_with": ["the phases into which the crystal would decompose, in its place", "N₂ gas at 1000 K and 1 bar", "elemental Se"]}}, "ground_state": {"method": "r²SCAN+rVV10", "program": "our DFT code", "energy_above_hull_meV_per_atom": 19, "magnetic_order": "none"}, "notes_on_the_results": {"notes": ["Charges from +3 to −1 were calculated, in a supercell of 48 atoms whose images lie 11.0 Å apart. There, at one mean-value k-point, away from Γ, VASP relaxed 17 defect structures with PBEsol, and then, with r²SCAN+rVV10, the best at each charge that the defect held. A relaxation stops, often at its first step in the second functional, once it is predicted to gain under 4 meV more in the first or 8 meV in the second, and that gain is counted. One that runs out of steps may have up to 50 meV left. The size correction (after Kumagai and Oba) uses a static permittivity of 10 to 165 by axis, from our DFT code's perturbation theory with r²SCAN. That functional gives this crystal a direct gap of only 0.25 eV, so the permittivity is a rough one, from a coarse k-mesh that avoids the points of high symmetry.", "Aligned by the mean electrostatic potential, HSE06's valence-band top lies 0.11 eV below r²SCAN+rVV10's, and its conduction-band bottom 0.08 eV above r²SCAN+rVV10's, whose gap is 0.22 eV with the supercell's settings. These values leave out spin–orbit coupling, which narrows the ground state's gap by 0.12 eV. Unless it is said below, a deep level stays put while those edges move, so its depth changes by that edge's shift.", "The level (+3/−1) takes more than one electron at once (negative U), and there the charge +2 lies 0.28 eV higher by a hydrogen-like estimate, +1 lies 0.41 eV higher and 0 lies 0.12 eV higher by a hydrogen-like estimate.", "At a charge of −1, it has 3 Te at 2.16 Å, where Se had 3 Te at 2.82 Å, and lies 0.9 Å off the site. At a charge of +3, it has 1 Se at 1.77 Å and 2 Te at 2.21 to 2.63 Å, where Se had 3 Te at 2.82 Å (of which 1 Te is now 3.11 Å away), and lies 0.8 Å off the site, and one Se atom has moved 3.1 Å off its site, and two Se have formed a bond of 2.57 Å.", "At a charge of +1 it or the atoms near it can rearrange, but the best such structure that was found misses being stable by 0.41 eV where it comes nearest: it has 1 Se at 1.83 Å and 3 Te at 2.06 to 2.79 Å, where Se had 3 Te at 2.82 Å, and lies 0.9 Å off the site, and one Se atom has moved 2.8 Å towards the defect's site, and two Se have formed a bond of 2.56 Å.", "These energies put the crystal 15 meV per atom above its competing phases of other formulas, which is within the functional's error, so it is taken as level with them, which narrows the chemical potentials' range or fixes them.", "That near the valence-band top, and at so high a charge, (+3/−1) may not lie in the gap at all, given the error of the correction for the cell's size.", "The remaining notes are on the crystal's structure and ground state.", "The crystal lies 19 meV per atom above another structure of this formula, one from the Materials Project in space group C2, whose strongest bonds, judged by their lengths, form chains.", "In r²SCAN+rVV10, a gap as narrow as this crystal's is often half the real one, or less."]}, "run_times": {"this_property": ["Our DFT code, r²SCAN single point, 2 runs (3 atoms): 6 s (108 k-points) and 6 s (500 k-points) on 4 vCPUs (AMD EPYC).", "Our DFT code, r²SCAN single point with band energies, 5 runs (3 atoms, 256 k-points): from 5 s (bands at 15 k-points) to 9 s (bands at 156 k-points) on 4 vCPUs (AMD EPYC), summing to 31 s.", "Our DFT code, HSE06 single point with band energies, 2 runs (3 atoms, 196 k-points, bands at 3 k-points): 26 to 27 s each on 16 vCPUs (AMD EPYC).", "Our DFT code, r²SCAN DFPT permittivity and Born charges with their ground state (3 atoms, 108 k-points): 91 s on 4 vCPUs (AMD EPYC).", "Our DFT code, r²SCAN DFPT Γ-point phonons with their ground state (3 atoms, 108 k-points): 2.6 min on 4 vCPUs (AMD EPYC).", "pydefect, finite-size charge corrections, 20 runs: 2 to 5 s each on 4 vCPUs (AMD EPYC), summing to 73 s.", "Its runs, timed or not, include those on the perfect crystal, and any on an element, but not those behind its hull of competing phases."]}}